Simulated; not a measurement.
{"formula": "K3AsF6", "space_group": "P2_1/c", "property": "band gap", "method": {"name": "HSE06, without phonons or spin–orbit coupling, but for the values that name the coupling", "program": "dft"}, "notes": ["Coordinates of k are in the reciprocal axes of the conventional cell."], "caution": "The crystal's structure or ground state is in some doubt; see the notes after the results.", "structure": {"cell": {"a": 6.163, "b": 6.452, "c": 10.692, "beta": 124.78}, "sites": [["K", "2a", 0, 0, 0], ["K", "4e", 0.2284, 0.0571, 0.747], ["As", "2d", 0.5, 0, 0.5], ["F", "4e", 0.1829, 0.176, 0.4524], ["F", "4e", 0.2655, 0.7375, 0.4333], ["F", "4e", 0.3887, 0.0497, 0.2808]], "relaxed_in": "r²SCAN", "starting_structure": "a calculated one from the Open Quantum Materials Database"}, "values": {"band_gap_eV": 6.05, "gap_type": "direct", "valence_top_at": "zone-boundary point k = (0, 0.5, 0.5)", "conduction_bottom_at": "zone-boundary point k = (0, 0.5, 0.5)", "least_direct_gap_eV": 6.05, "band_gap_with_spin_orbit_eV": 6.02}, "ground_state": {"method": "r²SCAN", "program": "dft", "energy_above_hull_meV_per_atom": 71, "band_gap_eV": 5.07, "magnetic_order": "none"}, "notes_on_the_results": {"notes": ["The gap with spin–orbit coupling is HSE06's, less the 0.03 eV that the coupling takes from the gap in r²SCAN on this structure.", "The remaining notes are on the crystal's structure and ground state.", "Learned potentials relaxed some other structures of this formula and put them higher, and DFT didn't calculate them, so one may still be lower."], "on_the_method": {"known_error": "In our tests on 19 halides to which it gave over 6 eV, HSE06 was 2 eV narrower than the measured gap on average."}}, "run_times": {"this_property": ["HSE06 single point with band energies (20 atoms, 18 k-points, bands at 8 k-points): 26 s on 16 vCPUs (Intel Xeon).", "r²SCAN+SOC single point with band energies (20 atoms, 36 k-points, with a search for the band edges over many further k-points): 26 s on 16 vCPUs (Intel Xeon).", "Together these used 14 vCPU-minutes.", "Of these, the runs added for a study of the band edges with spin–orbit coupling (methods run: r²SCAN+SOC) used 6.9 vCPU-minutes.", "A calculation may also rest on runs that weren't added for it."]}}